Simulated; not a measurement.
{"formula": "Ba3Pd2Ag2Zn4", "space_group": "P-3m1", "property": "optical response and colour of a metal", "method": {"name": "r²SCAN", "program": "dft", "known_error": "In our tests on 21 metals, its reflectance near 633 nm missed the measured one by 4 percentage points in the median, but by 19 to 28 in copper, TiN and AuAl₂, and in an earlier test by 38 in VN."}, "notes": ["The spectrum is that of independent particles, without local fields or spin–orbit coupling. The free electrons' damping isn't calculated, but taken as 0.1 eV. The transitions between bands are smeared by 0.1 eV, and their lifetimes, which would smooth peaks and dips, are left out.", "A reflectance is a flat surface's at normal incidence, and the colour is that of its mirror reflection in daylight. They and ε are means over polarisations. The film is free-standing and has that mean ε, and the sunlight is AM1.5G. The sphere is far smaller than the wavelength, and a value for a range is a mean over photon energy. The dip is the lowest clear local minimum from 390 to 750 nm, and its place is only rough.", "The lowest plasmon is taken as the first energy at which ε₁ rises through zero with an ε₂ under 2, or under 5 if that zero is sharp. The strongest peak of energy loss can lie far higher."], "structure": {"cell": {"a": 4.516, "c": 16.474}, "sites": [["Ba", "1a", 0, 0, 0], ["Ba", "2c", 0, 0, 0.2763], ["Pd", "2d", "1/3", "2/3", 0.1368], ["Ag", "2d", "1/3", "2/3", 0.583], ["Zn", "2d", "1/3", "2/3", 0.4245], ["Zn", "2d", "1/3", "2/3", 0.8616]], "relaxed_in": "r²SCAN", "starting_structure": "a calculated one from the Alexandria database"}, "values": {"unscreened_plasma_energy_of_free_electrons_eV": 3.88, "least_unscreened_plasma_energy_over_polarisations_eV": 2.7, "polarisation_of_plasmon_and_onset": "across c", "lowest_plasmon_eV": 6.83, "interband_onset_eV": null, "reflectance_percent": {"450 nm": 55, "550 nm": 57, "633 nm": 58, "650 nm": 59}, "permittivity_at_633_nm": {"ε1": -6.6, "ε2": 14}, "dip_in_reflectance": {"wavelength_nm": 400, "reflectance_percent": 48}, "interband_ε2": {"0.5 eV": 58, "0.75 eV": 32, "1 eV": 20, "1.25 eV": 20, "1.5 eV": 19, "2 eV": 13, "3 eV": 7.8, "5 eV": 2.2}, "plasmonic_quality_−ε1/ε2_at_633_nm": 0.47, "colour_CIELAB": {"L*": 80, "a*": 1, "b*": 3, "C*": 3}, "sunlight_absorbed_by_an_opaque_piece_percent": 40, "daylight_through_a_10_nm_film_percent": 36, "width_of_hyperbolic_range_eV": 0.0, "absorption_of_a_small_sphere_in_water_um2_per_um3": {"400 to 700 nm": 25, "700 to 1350 nm": 6.9}, "mean_interband_ε2_from_800_to_2500_nm": 26}, "ground_state": {"method": "r²SCAN", "program": "dft", "energy_above_hull_meV_per_atom": 116, "magnetic_order": "none"}, "notes_on_the_results": {"notes": ["The free electrons' plasma energy is 3.88 eV (4.4 across c and 2.7 along c). The plasmon is given for light polarised across c, where the crystal conducts best. With the transitions between bands, the lowest plasmon lies at 6.83 eV, where that polarisation's ε₁ rises through zero and ε₂, with the free electrons' part, is 1.6. By axis, the lowest plasmons are: 6.83 eV across c and 4.85 eV (a zero at 1.09 eV is too damped) along c.", "Up to 8 eV, the mean ε₂ of the transitions between bands has a local peak of 3.1 at 6.2 eV. For light polarised across c, the ε₂ of the transitions between bands is already over 1 at 0.3 eV, the lowest energy that is looked at, so no onset is given. A clear window, in which it stays under 1 just above the plasmon, is looked for only where the plasmon lies under 5 eV.", "At 633 nm, by axis, ε is −9.1 + 16i across c and −1.6 + 11i along c. Depending on the polarisation, it reflects 64% across c and 47% along c, a contrast of 17 points.", "Between 0.5 and 5 eV, a small sphere of it in water absorbs with its most prominent peak at 4.46 eV, where its cross-section for each volume is 166 μm² per μm³ and ε is −2.8 + 2.6i for the polarisation that absorbs most. The sphere's plasmon needs ε₁ near −3.5 and a small ε₂.", "From 4.86 eV to 6.11 eV, ε₁ is negative for one polarisation and positive for another, and that is the widest of several such stretches. But to count as hyperbolic it has to be larger in size than ε₂ in both, and no such range is 0.05 eV wide. Within that stretch it comes nearest at 5.00 eV, where ε is −1.0 + 2.3i across c and 0.93 + 2.0i along c."]}, "run_times": {"this_property": ["r²SCAN single point with independent-particle optics (11 atoms, 225 k-points, 184 bands, k·p interpolation between the k-points): 3.0 min on 4 vCPUs (Intel Xeon)."]}}